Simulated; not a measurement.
{"formula": "Pt2AgIn", "space_group": "Cmmm", "property": "electric field gradients and quadrupole couplings", "method": {"name": "r²SCAN", "program": "dft", "known_error": "These runs use's own PAW data, which differ from the ground state's."}, "notes": ["The gradients are for atoms at rest. Vzz is the tensor's principal value of largest size. A coupling is the size of eQVzz/h, for the isotope's tabulated quadrupole moment Q (Stone, IAEA, INDC(NDS)-0833, 2021).", "Spin–orbit coupling is left out, which can move the gradients at and beside Pt and In. In our tests it moved some heavy elements' by next to nothing, and Bi's in Bi₂Se₃ by over half.", "We haven't compared a gradient at Pt with measurement, so the known error doesn't cover it."], "caution": "Some of these results are doubtful; see the notes after them.", "structure": {"cell": {"a": 5.836, "b": 7.685, "c": 2.988}, "sites": [["Pt", "4e", 0.25, 0.25, 0], ["Ag", "2c", 0.5, 0, 0.5], ["In", "2d", 0, 0, 0.5]], "relaxed_in": "r²SCAN", "starting_structure": "a calculated one from the Alexandria database"}, "values": {"sites": {"Pt": {"Vzz_1e21_V_per_m2": 15.8, "asymmetry": 0.54, "Vzz_axis": "at 36° to its shortest bond (to In)"}, "Ag": {"Vzz_1e21_V_per_m2": -3.43, "asymmetry": 0.74}, "In": {"Vzz_1e21_V_per_m2": -6.26, "asymmetry": 0.41, "isotope": "115In", "quadrupole_coupling_size_MHz": 117, "highest_NQR_line_MHz": 19.2}}}, "ground_state": {"method": "r²SCAN", "program": "dft", "energy_above_hull_meV_per_atom": 65, "magnetic_order": "none"}, "notes_on_the_results": {"notes": ["By Löwdin's projections in the DFT code, Pt's d orbitals hold 9.18 electrons, and dxy + dx²−y² − (dxz + dyz)/2 − dz² is +0.03, with z along the axis of Vzz. These counts move charge from anions to cations, so they compare only between sites with like neighbours, and to about 0.03 electron. A positive imbalance makes Vzz more positive, but uneven p orbitals, which aren't counted, often outweigh it.", "The gradient at Pt is what is left of large parts that cancel.", "At Ag and In, a coarser mesh of k-points may change the gradient by up to a quarter, or by 0.04 × 10²¹ V/m² where it is small.", "The remaining notes are on the crystal's structure and ground state.", "Another structure of this formula, one built by analogy with a form of Pt₂CuIn, in space group P4/mmm, lies 42 meV per atom below the crystal."]}, "run_times": {"this_property": ["r²SCAN single point with electric field gradients (4 atoms, 15,162 k-points): 28 s on 16 vCPUs (Intel Xeon).", "r²SCAN single point with electric field gradients on a coarser k-mesh as a check (4 atoms, 5,880 k-points): 48 s on 4 vCPUs (Intel Xeon).", "r²SCAN single point (4 atoms, 3,072 k-points): 55 s on 4 vCPUs (Intel Xeon).", "Together these used 14 vCPU-minutes."]}}